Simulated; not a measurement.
{"formula": "RbCe2CuTe4", "space_group": "Cmcm", "property": "relaxed structure and formation energy", "method": {"name": "r²SCAN+rVV10", "program": "dft", "known_error": "On compounds with a large volume per atom in our tests, it missed measured formation enthalpies by 0.06 eV per atom and volumes by 1.7% on average. Its competing phases and elements may have used any of our builds. Put on one zero, their energies agreed within 0.13 meV per atom in nine of ten, but about one magnetic run in fifty ended in another state."}, "notes": ["A learned potential took the relaxation's first steps, and DFT finished it. No distortion of lower symmetry was looked for, except any that an order of spins or orbitals brings, so the crystal may be unstable against one.", "The values with spin–orbit coupling rest on a further run, with no atom moved and the spins started along c. All the others leave it out.", "The hull is built from a list of measured and predicted phases of these elements, in the same method. Most of those were relaxed by a learned potential and then loosely by DFT, which in a few left the potential's cell as it was.", "In our tests the cohesive energies of 22 transition metals missed by 0.4 eV per atom on average, and a compound carries its elements' errors in proportion.", "A label such as Te1 counts that element's sites, in the structure's order.", "The formation energy is relative to bcc Rb, fcc Ce, fcc Cu and trigonal Te.", "Our list of phases has no other structure of this formula, so none was compared.", "r²SCAN leaves the 4f electron of trivalent Ce at the Fermi level, which can make an insulator a metal. A partly filled 4f shell has several states in r²SCAN, and a calculation can end in one that is up to 0.1 eV per atom above the lowest.", "Beside the open 4f shell of trivalent Ce, Eu or Yb, the gap in r²SCAN+rVV10 usually opens at the 4f levels, and was 4 to 8 times too narrow in our tests on five oxides.", "r²SCAN+rVV10 can choose the wrong magnetic order, or give one to a crystal that really has none.", "The moment on Ce is the spin alone, without the orbital moment, which opposes the spin and is usually larger."], "caution": "Some of these results are doubtful; see the notes after them.", "structure": {"cell": {"a": 4.509, "b": 15.572, "c": 15.596}, "sites": [["Rb", "4c", 0, 0.1064, 0.25], ["Ce", "8f", 0, 0.364, 0.0618], ["Cu", "4c", 0, 0.8394, 0.25], ["Te", "4a", 0, 0, 0], ["Te", "4c", 0, 0.4298, 0.25], ["Te", "8f", 0, 0.2662, 0.6176]], "relaxed_in": "r²SCAN+rVV10", "before_relaxation": {"source": "a calculated one from the Open Quantum Materials Database", "space_group": "Cmcm", "cell": {"a": 4.541, "b": 15.758, "c": 15.844}, "sites": [["Rb", "4c", 0, 0.1078, 0.25], ["Ce", "8f", 0, 0.3644, 0.0629], ["Cu", "4c", 0, 0.8393, 0.25], ["Te", "4a", 0, 0, 0], ["Te", "4c", 0, 0.4315, 0.25], ["Te", "8f", 0, 0.2662, 0.6175]]}}, "values": {"formation_energy_eV_per_atom": -1.389, "energy_above_hull_meV_per_atom": 12, "cohesive_energy_eV_per_atom": 4.35, "band_gap_eV": 0.64, "gap_is_direct": false, "least_direct_gap_eV": 0.68, "density_g_per_cm3": 5.7, "volume_Å3_per_atom": 34.22, "magnetic_order": "antiferromagnetic", "kind_of_order_is_decided_in_this_method": false, "net_moment_μB_per_formula_unit": 0.0, "formation_energy_with_spin_orbit_eV_per_atom": -1.38, "band_gap_with_spin_orbit_eV": 0.59, "dimensions_of_bonding": 3, "is_polar": false, "nearest_neighbours_Å": {"Cu–Te": 2.64, "Ce–Te": 3.11, "Rb–Te": 3.56}, "neighbours": {"Rb": "8 Te (2 at 3.56, 4 at 3.64 and 2 at 4.24 Å) and 3 Cu (1 at 4.16 and 2 at 4.27 Å) [1 more Te at 5.04 Å]", "Ce": "6 Te at 3.11 to 3.24 Å [CeTe₆ octahedron, angles 86 to 94°]", "Cu": "4 Te (2 at 2.64 and 2 at 2.66 Å) [CuTe₄ tetrahedron, angles 103 to 116°]", "Te1": "4 Ce at 3.24 Å and 2 Rb at 4.24 Å", "Te2": "2 Cu at 2.66 Å (116° apart), 2 Ce at 3.11 Å and 2 Rb at 3.56 Å", "Te3": "1 Cu at 2.64 Å, 3 Ce (2 at 3.15 and 1 at 3.19 Å) and 2 Rb at 3.64 Å"}, "shortest_distances_of_other_pairs_Å": {"Ce–Cu": 3.72}, "lowest_mixture_of_other_formulas": [{"formula": "RbCeTe2", "space_group": "R-3m", "share_of_atoms": 0.474, "formation_energy_eV_per_atom": -1.664, "structure_is_from": "the Materials Project"}, {"formula": "Ce10Te19", "space_group": "P4_2/n", "share_of_atoms": 0.382, "formation_energy_eV_per_atom": -1.563, "structure_is_from": "the Materials Project"}, {"formula": "Cu", "share_of_atoms": 0.112}, {"formula": "RbCu2Te2", "space_group": "I4/mmm", "share_of_atoms": 0.033, "formation_energy_eV_per_atom": -0.502, "structure_is_from": "OQMD"}], "energy_above_that_mixture_meV_per_atom": 12}, "notes_on_the_results": {"notes": ["A run with spin–orbit coupling can settle in several states, so it was started both afresh and from the saved density of a run without the coupling. The start from the density gives the values with the coupling, since it ended 58 meV per Ce atom below the fresh start, which had a gap of 0.53 eV. These starts can't rule out a still lower state. Each run that read the density was on the DFT code, and its time includes a repeat of the run that saved it.", "Through its 6 Te, Ce shares edges with 5 Ce and 2 Cu, and corners with 3 Ce (Ce–Te–Ce 142 to 180°) and 1 Cu. Through its 4 Te, Cu shares edges with 4 Ce, and corners with 2 Ce and 2 Cu (Cu–Te–Cu 116°). That count leaves out Rb.", "The magnetic order is undecided, since the states that were compared may fill their orbitals differently.", "The band gap is indirect, from the zone-boundary point k = (0.5, 0.5, 0) to the zone-boundary point k = (0, 1, 0). The least direct gap lies at the zone-boundary point k = (0, 1, 0). Here k is in the reciprocal axes of the conventional cell."]}, "run_times": {"relaxation_and_ground_state": ["The learned potential PET-MAD, first guess at the structure, which DFT may not use (16 atoms): 12 s on 4 vCPUs (AMD EPYC).", "r²SCAN+rVV10 single point, 3 runs (16 atoms, 24 k-points, spin-polarised): from 2.5 min (light settings) to 10 min on 4 vCPUs (Intel Xeon), summing to 17 min.", "r²SCAN+rVV10 single point, 15 runs (spin-polarised): from 61 s (16 atoms, 24 k-points, light settings) to 16 min (32 atoms, 12 k-points, light settings) on 16 vCPUs (Intel Xeon), summing to 76 min.", "r²SCAN+rVV10 relaxation, 2 runs (16 atoms, spin-polarised): 6.7 min (80 k-points, 5 steps) and 8.6 min (48 k-points, 7 steps) on 16 vCPUs (Intel Xeon).", "r²SCAN+rVV10 single point (16 atoms, 24 k-points, light settings): 19 s on 4 vCPUs (Intel Xeon).", "r²SCAN+rVV10 single point, 2 runs (64 atoms, 24 k-points, spin-polarised): 4.6 min and 4.8 min (light settings) on 16 vCPUs (Intel Xeon).", "r²SCAN+rVV10 single point with band energies, 3 runs (16 atoms, spin-polarised): from 2.2 min (24 k-points, bands at 12 k-points) to 10 min (80 k-points, bands at 71 k-points) on 16 vCPUs (Intel Xeon), summing to 18 min.", "r²SCAN+rVV10+SOC single point with band energies, 2 runs (16 atoms, 24 k-points): 36 min (bands at 12 k-points) and 63 min (with a search for the band edges over many further k-points) on 16 vCPUs (Intel Xeon).", "r²SCAN+rVV10+SOC single point with band energies (16 atoms, 24 k-points, bands at 12 k-points): 57 min on 4 vCPUs (Intel Xeon).", "Together these used 63 vCPU-hours."]}}